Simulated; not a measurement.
{"formula": "Ca2Ir2Zn3Sn", "space_group": "Cm", "property": "plasma frequency and Fermi velocity", "method": {"name": "r²SCAN", "program": "The DFT code and BoltzTraP2 26.3.1", "known_error": "In our tests on 28 metals, its plasma frequencies missed the measured ones by 13% in the median and were mostly too high, most of all in the magnets Fe and FeSn, at 1.7 and 2.6 times the measured."}, "notes": ["BoltzTraP2 interpolated the bands from 2620 irreducible k-points. The sums over the Fermi surface are at 300 K, without spin–orbit coupling. The plasma frequency is Drude's, unscreened. All electrons are taken to have one mean free path λ, which isn't calculated. Correlations that make electrons heavier are left out."], "structure": {"cell": {"a": 10.443, "b": 4.149, "c": 7.394, "beta": 89.4}, "sites": [["Ca", "2a", 0, 0, 0], ["Ca", "2a", 0.1257, 0, 0.5175], ["Ir", "2a", 0.2787, 0, 0.0182], ["Ir", "2a", 0.8421, 0, 0.5163], ["Zn", "2a", 0.3877, 0, 0.713], ["Zn", "2a", 0.7106, 0, 0.206], ["Zn", "2a", 0.7279, 0, 0.8274], ["Sn", "2a", 0.4184, 0, 0.3173]], "relaxed_in": "r²SCAN", "starting_structure": "a calculated one from the Open Quantum Materials Database"}, "values": {"plasma_frequency_eV": 3.75, "rms_fermi_velocity_1e5_m_per_s": 4.58, "resistivity_times_mean_free_path_1e-16_ohm_m2": 18.1, "lowest_plasma_frequency_eV": 1.77, "highest_plasma_frequency_eV": 4.53, "resistivity_times_mean_free_path_along_best_axis_1e-16_ohm_m2": 11.9, "resistivity_times_mean_free_path_along_worst_axis_1e-16_ohm_m2": 58.5}, "ground_state": {"method": "r²SCAN", "program": "dft", "energy_above_hull_meV_per_atom": 66, "magnetic_order": "none"}, "notes_on_the_results": {"notes": ["The plasma frequency is 4.53 eV along b, 4.30 along c and 1.77 along a, with a root mean square of 3.75. On their own k-mesh, these sums have 0.51 states per eV and atom at the Fermi level.", "The resistivity times λ is 11.9 × 10⁻¹⁶ Ω m² along b, 15.6 along c and 58.5 along a, with a harmonic mean of 18.1."]}, "run_times": {"this_property": ["r²SCAN single point with band energies, 8 runs (8 atoms, 288 k-points): from 14 s (bands at 148 k-points) to 38 s (bands at 1,310 k-points) on 16 vCPUs (AMD EPYC), summing to 3.4 min.", "BoltzTraP2, band interpolation and Boltzmann transport, 4 runs (8 atoms, 5 bands): from 4 s (148 irreducible k-points) to 35 s (2,620 irreducible k-points) on 4 vCPUs (AMD EPYC), summing to 50 s.", "Together these used 58 vCPU-minutes."]}}